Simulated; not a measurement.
{"title": "Pt dissolved in Ti₅Si₃", "series": ["Guests in Ti₅Si₃, between the sites", "Guests in Ti₅Si₃, on the Si site", "Guests in Ti₅Si₃, on the Ti site", "Pt in silicides, between the sites", "Pt in silicides, on a metal's site", "Pt in silicides, on a non-metal's site"], "method": "Plane-wave PAW DFT in our DFT code, in a neutral periodic cell of the ideal crystal, of fixed size, at 0 K, with no zero-point energy or spin–orbit coupling. The learned potential PET-OMat-S 1.0 proposed starting structures, and gives none of the values. r²SCAN relaxed them with quicker settings: a 2×2×2 k-mesh, a smearing of 0.2 eV, coarser grids, larger cores for a host's late metals, and plane waves that fade out around 390 eV. r²SCAN's energies are single points at those structures, on a 5×5×5 mesh (interpolated from a coarser one) with that cutoff at 570 eV and a search for lower electronic and magnetic states, and are extrapolated from a smearing of 0.1 eV to none. PBEsol, RPBE and optB86b-vdW gave single points on the coarse mesh, with spin only where r²SCAN has moments and with those structures stretched to each one's own lattice, and take r²SCAN's correction for the mesh.", "definitions": "A solution energy is that of putting one guest atom in the crystal, and is positive where that costs energy. The guest comes from face-centred cubic Pt. A removed host atom goes to a reservoir at either of two limits. Each is where the host meets that pure element (hexagonal close-packed Ti; diamond-cubic Si) or, if that comes first, where the other element's vacancies cost nothing. Each method has its own limits, which are named as in r²SCAN. These are outer bounds, which ignore antisites, the host's other compounds and any that the guest would form. A relaxation volume is by how much the defect would swell the crystal at a fixed shape (which the bulk modulus also assumes), from the cell's pressure. The strain energy is roughly what that swelling would take off the solution energy, and hasn't been taken off. A route's highest saddle includes the making of any vacancy, and so is its activation energy in equilibrium, along its easiest direction. Routes and sites that aren't listed aren't compared, and may be lower.", "known_errors": "These solution energies haven't been checked against measurements. Interstitials' barriers in compounds haven't been checked against measurements. In compounds, activation energies were on average 51% off the measured ones, and 9 of 10 were too high. That misses our mark for the values. In tests, a final mesh 1.6 times as dense moved 9 solution energies by 0.03 eV on average (0.9% of their size, and 0.06 eV at most). Cells of twice the size moved 15 solution energies by 0.05 eV on average (1.4% of their size, and 0.19 eV at most). VASP in our DFT code's place moved 9 solution energies by 0.01 eV on average (0.3% of their size, and 0.03 eV at most).", "doubts": ["Some of these results are doubtful; see the notes after them."], "host": {"name": "Ti₅Si₃", "structure": "Mn₅Si₃ type", "space_group": "P6_3/mcm (193)", "r²SCAN lattice constants, Å": [7.444, 7.444, 5.113], "r²SCAN bulk modulus, GPa": 148, "supercell": "144 sites, at least 12.89 Å from their images", "formation energy, eV per atom": {"r²SCAN": -0.81, "PBEsol": -0.84, "RPBE": -0.75, "optB86b-vdW": -0.78}, "r²SCAN chemical potentials, in eV from the pure elements'": {"Ti-rich": {"Ti": 0.0, "Si": -2.17}, "Si-rich": {"Ti": -1.3, "Si": 0.0}}}, "sites": {"on the Ti site": {"solution energy, eV": {"against pure Ti": {"r²SCAN": 0.42, "PBEsol": 0.33, "RPBE": 0.37, "optB86b-vdW": 0.41}, "Ti-rich": {"r²SCAN": 0.42, "PBEsol": 0.33, "RPBE": 0.37, "optB86b-vdW": 0.41}, "Si-rich": {"r²SCAN": -0.89, "PBEsol": -1.02, "RPBE": -0.83, "optB86b-vdW": -0.83}}, "agreement": "r²SCAN, PBEsol, RPBE and optB86b-vdW put its value against pure Ti from 0.33 to 0.42 eV, a spread of 21% of r²SCAN's value.", "in r²SCAN": {"guest's nearest atoms' distances, Å": {"Ti": [2.59, 2.59, 3.13, 3.13, 3.13, 3.13, 3.13, 3.13], "Si": [2.62, 2.62, 2.62, 2.62, 2.62, 2.62]}, "guest's moment, μB": 0.0, "relaxation volume, Å³": -2.9, "those distances in the perfect crystal, Å": {"Ti": [2.56, 2.56, 3.12, 3.12, 3.12, 3.12, 3.12, 3.12], "Si": [2.63, 2.63, 2.63, 2.63, 2.63, 2.63]}, "guest's distance from the site, Å": 0.0, "largest move of a host atom, Å": 0.04, "strain energy of the fixed cell, eV": 0.0, "atoms around the guest (x y z from it, Å)": "Ti 0.00 0.00 2.59; Ti 0.00 0.00 -2.59; Si -2.27 -0.39 1.24; Si -0.80 2.16 -1.24; Si 0.80 2.16 1.24; Si -1.47 -1.77 -1.24; Si 2.27 -0.39 -1.24; Si 1.48 -1.77 1.25; Ti -1.87 2.16 1.30; Ti 1.87 2.15 -1.30; Ti -2.80 0.54 -1.30; Ti 2.80 0.54 1.30; Ti 0.94 -2.70 -1.29; Ti -0.93 -2.70 1.30", "each Wyckoff site's energy over the lowest, with the quicker settings, eV": [["4d", 0.0], ["6g", 0.02]]}}, "on the Si site": {"solution energy, eV": {"against pure Si": {"r²SCAN": 0.45, "PBEsol": 0.65, "RPBE": 0.44, "optB86b-vdW": 0.48}, "Ti-rich": {"r²SCAN": -1.73, "PBEsol": -1.58, "RPBE": -1.57, "optB86b-vdW": -1.59}, "Si-rich": {"r²SCAN": 0.45, "PBEsol": 0.65, "RPBE": 0.44, "optB86b-vdW": 0.48}}, "agreement": "r²SCAN, PBEsol, RPBE and optB86b-vdW put its value against pure Si from 0.44 to 0.65 eV, a spread of 47% of r²SCAN's value.", "in r²SCAN": {"guest's nearest atoms' distances, Å": {"Ti": [2.63, 2.63, 2.65, 2.65, 2.65, 2.65, 2.74, 2.77, 2.77], "Si": [2.94, 2.94]}, "guest's moment, μB": 0.0, "relaxation volume, Å³": 3.7, "those distances in the perfect crystal, Å": {"Ti": [2.56, 2.56, 2.63, 2.63, 2.63, 2.63, 2.66, 2.77, 2.77], "Si": [3.02, 3.02]}, "guest's distance from the site, Å": 0.04, "largest move of a host atom, Å": 0.12, "strain energy of the fixed cell, eV": 0.0, "atoms around the guest (x y z from it, Å)": "Ti -0.37 -2.60 0.00; Ti 2.44 -0.98 0.00; Ti 1.50 1.77 1.29; Ti -2.28 -0.41 -1.29; Ti 1.50 1.77 -1.29; Ti -2.28 -0.41 1.29; Ti -1.37 2.37 0.00; Ti 0.54 -0.94 -2.55; Ti 0.54 -0.94 2.55; Si -0.78 1.36 -2.48; Si -0.78 1.36 2.48"}}, "added, as an interstitial": {"solution energy, eV": {"r²SCAN": 0.19, "PBEsol": 0.24, "RPBE": 0.23, "optB86b-vdW": 0.14}, "agreement": "r²SCAN, PBEsol, RPBE and optB86b-vdW put it from 0.14 to 0.24 eV, a spread of 53% of r²SCAN's value.", "in r²SCAN": {"form": "The guest lies off the sites, 1.86 Å from the nearest.", "guest's nearest atoms' distances, Å": {"Ti": [2.3, 2.3, 2.3], "Si": [2.9, 2.9, 2.91]}, "guest's moment, μB": 0.0, "relaxation volume, Å³": 19.1, "atoms around the guest (x y z from it, Å)": "Ti 1.15 -1.99 0.00; Ti 1.15 1.99 0.00; Ti -2.30 0.00 0.00; Si 2.90 0.00 0.01; Si -1.45 -2.51 0.01; Si -1.45 2.52 0.00; Ti 1.85 0.00 -2.50; Ti -0.93 -1.60 -2.50; Ti -0.93 1.61 -2.50; Ti 1.85 0.00 2.51; Ti -0.93 -1.60 2.51; Ti -0.93 1.61 2.51", "strain energy of the fixed cell, eV": 0.08}}}, "compared": {"Ti-rich": {"lowest of these sites": {"r²SCAN": "Si site", "PBEsol": "Si site", "RPBE": "Si site", "optB86b-vdW": "Si site"}, "each route's highest saddle over the guest on its lowest site, eV": {"as an interstitial": {"r²SCAN": 2.37, "PBEsol": 2.28, "RPBE": 2.21, "optB86b-vdW": 2.17}, "by Ti vacancies": {"r²SCAN": 7.32, "PBEsol": 7.2, "RPBE": 6.78, "optB86b-vdW": 7.03}}, "lowest of these routes": {"r²SCAN": "as an interstitial", "PBEsol": "as an interstitial", "RPBE": "as an interstitial", "optB86b-vdW": "as an interstitial"}}, "Si-rich": {"lowest of these sites": {"r²SCAN": "Ti site", "PBEsol": "Ti site", "RPBE": "Ti site", "optB86b-vdW": "Ti site"}, "each route's highest saddle over the guest on its lowest site, eV": {"as an interstitial": {"r²SCAN": 1.53, "PBEsol": 1.72, "RPBE": 1.48, "optB86b-vdW": 1.42}, "by Ti vacancies": {"r²SCAN": 3.88, "PBEsol": 3.95, "RPBE": 3.65, "optB86b-vdW": 3.8}}, "lowest of these routes": {"r²SCAN": "as an interstitial", "PBEsol": "as an interstitial", "RPBE": "as an interstitial", "optB86b-vdW": "as an interstitial"}}}, "notes_on_the_results": {"doubts": ["The search for lower electronic and magnetic states of the guest on the Ti site didn't finish, so its energy is from a run without it.", "The route by Ti vacancies has doubts, which its own record lists."]}, "run_times": ["r²SCAN relaxation of the perfect supercell, in our DFT code (144 atoms): 132 s on 16 vCPUs (AMD EPYC).", "r²SCAN single points at the full cutoff, on the fine mesh with a search for lower electronic states, and on the coarse mesh, in our DFT code, 10 runs (144 to 145 atoms): 1,741 to 16,823 s each on 32 vCPUs (AMD EPYC, Intel Xeon).", "single points in PBEsol, RPBE, optB86b-vdW, in our DFT code, 4 runs (144 to 145 atoms): 362 to 5,317 s each on 8 vCPUs (AMD EPYC, Intel Xeon).", "relaxations of a reference crystal or molecule in each functional, in our DFT code, 8 runs (1 to 16 atoms): 11 to 64 s each on 8 vCPUs (AMD EPYC).", "a search for single sites' forms with the learned potential PET-OMat-S 1.0, which only proposes structures, 2 runs (144 atoms): 84 to 241 s each on 4 vCPUs (AMD EPYC).", "r²SCAN relaxations of one site, in our DFT code, 2 runs (144 atoms): 204 to 341 s each on 8 vCPUs (AMD EPYC).", "a search for forms and paths with the learned potential PET-OMat-S 1.0, which only proposes structures (145 atoms): 1,104 s on 8 vCPUs (AMD EPYC).", "a stretch of the search for the lowest path, which is many r²SCAN relaxations and elastic bands, in our DFT code, 3 runs (145 atoms): 190 to 2,832 s each on 16 vCPUs (AMD EPYC, Intel Xeon)."]}